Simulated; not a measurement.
{"formula": "Mg3CrRh4", "space_group": "P4/mmm", "property": "electric field gradients and quadrupole couplings", "method": {"name": "r²SCAN", "program": "dft", "known_error": "In our tests on 74 crystals, none a known magnet or with a U, 83 quadrupole couplings lay typically 10% from the measured ones, but small ones can be far off, and in four salts with nearly degenerate d orbitals Fe's Mössbauer splittings were mostly 1.6 to 3 times too large."}, "notes": ["The gradients are for atoms at rest. Vzz is the tensor's principal value of largest size. A coupling is the size of eQVzz/h, for the isotope's tabulated quadrupole moment Q (Stone, IAEA, INDC(NDS)-0833, 2021). A site's number counts its element's sites in the structure's order.", "The gradients are those of the magnetic state, whose order, uneven filling of the orbitals or slight distortion can give a site a gradient or an asymmetry that the structure's symmetry forbids. Where it makes a site's atoms differ, the largest is given. An NQR line leaves out the hyperfine field of that order, which would split it.", "The remaining notes are on the crystal's structure and ground state.", "r²SCAN puts the magnetic metals Cr, Fe and Co too low in energy beside many of their compounds, so one that has been made can seem unstable, most of all where that element is among its competing phases.", "r²SCAN can give a metal moments that are too large, or that the real one lacks, and can choose the wrong order."], "caution": "Some of these results are doubtful; see the notes after them.", "values": {"sites": {"Mg1": {"Vzz_1e21_V_per_m2": 0.04}, "Mg2": {"Vzz_1e21_V_per_m2": -0.03}, "Mg3": {"Vzz_1e21_V_per_m2": 0.15, "asymmetry": 0.0, "Vzz_axis": "along c", "isotope": "25Mg", "quadrupole_coupling_size_MHz": 0.739, "highest_NQR_line_MHz": 0.222}, "Cr": {"Vzz_1e21_V_per_m2": -0.21, "asymmetry": 0.0, "isotope": "53Cr", "quadrupole_coupling_size_MHz": 0.765, "highest_NQR_line_MHz": 0.382}, "Rh": {"Vzz_1e21_V_per_m2": 2.0, "asymmetry": 0.71}}}, "structure": {"cell": {"a": 4.318, "c": 6.154}, "sites": [["Mg", "1a", 0, 0, 0], ["Mg", "1b", 0, 0, 0.5], ["Mg", "1c", 0.5, 0.5, 0], ["Cr", "1d", 0.5, 0.5, 0.5], ["Rh", "4i", 0, 0.5, 0.2584]], "relaxed_in": "r²SCAN", "starting_structure": "a guess, made by putting other elements into another crystal's structure, and relaxing or resizing it with learned potentials"}, "ground_state": {"method": "r²SCAN", "program": "dft", "energy_above_hull_meV_per_atom": 6, "magnetic_order": "antiferromagnetic"}, "notes_on_the_results": {"notes": ["At Cr and Rh, a coarser mesh of k-points may change the gradient by up to a quarter, or by 0.04 × 10²¹ V/m² where it is small.", "At Mg1 the asymmetry comes out as 0.00, with Vzz along c, and 25Mg's coupling and highest NQR line as 0.188 and 0.057 MHz. Only Vzz is given as a value, and it shows only that the gradient is near zero, since in a metal so small a one may be mostly the k-mesh's noise.", "At Mg2 the asymmetry comes out as 0.00, with Vzz along c, and 25Mg's coupling and highest NQR line as 0.141 and 0.042 MHz. Only Vzz is given as a value, and it shows only that the gradient is near zero, since in a metal so small a one may be mostly the k-mesh's noise.", "The remaining notes are on the crystal's structure and ground state.", "The crystal lies 6 meV per atom above another structure of this formula, one from our own calculations in space group P4/mmm too but with its atoms arranged differently."]}, "run_times": {"this_property": ["r²SCAN single point with electric field gradients, 2 runs (16 atoms, spin-polarised): 32 s (392 k-points) and 50 s (864 k-points) on 16 vCPUs (AMD EPYC)."]}}